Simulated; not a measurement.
{"formula": "InIrS", "space_group": "Pmn2_1", "property": "band gap", "method": {"name": "HSE06, without phonons or spin–orbit coupling, but for the values that name the coupling", "program": "dft", "known_error": "In our tests on nine compounds of Pd, Pt or Ir without moments, none an oxide, fluoride or chloride, HSE06 missed the measured gap by 0.3 eV on average, either way."}, "notes": ["In our tests on eight semiconductors of Ru or Ir, HSE06's gaps were 0.3 eV wider than measured on average, and r²SCAN's were the nearer in six.", "HSE06's band edges were sought on its k-mesh, at points where the ground state's bands lie at or near their edges, and where its own levels pointed to a narrower gap. So a place that symmetry doesn't fix is usually taken from those bands, and is only rough.", "The change that spin–orbit coupling makes to the gap is from HSE06 made self-consistent with it.", "Coordinates of k are in the reciprocal axes of the conventional cell."], "values": {"band_gap_eV": 0.9, "gap_type": "indirect", "valence_top_at": "zone-boundary point k = (0, 0.5, 0)", "conduction_bottom_at": "Γ", "least_direct_gap_eV": 1.21, "least_direct_gap_at": "near k = (0.28, 0.49, 0)", "band_gap_with_spin_orbit_eV": 0.83, "least_direct_gap_with_spin_orbit_eV": 0.98}, "structure": {"cell": {"a": 8.983, "b": 6.479, "c": 5.708}, "sites": [["In", "2a", 0, 0.0972, 0], ["In", "4b", 0.164, 0.5953, 0.1835], ["Ir", "2a", 0, 0.7424, 0.8012], ["Ir", "4b", 0.1668, 0.2253, 0.3658], ["S", "2a", 0, 0.3541, 0.647], ["S", "4b", 0.1782, 0.8683, 0.5438]], "relaxed_in": "r²SCAN", "starting_structure": "a calculated one from the Alexandria database"}, "ground_state": {"method": "r²SCAN", "program": "dft", "energy_above_hull_meV_per_atom": 42, "band_gap_eV": 0.39, "band_gap_with_spin_orbit_eV": 0.34, "magnetic_order": "none"}, "run_times": {"this_property": ["HSE06 single point with band energies, 2 runs (18 atoms): 16 s (18 k-points, bands at 2 k-points) and 1.9 min (75 k-points, bands at 7 k-points) on 16 vCPUs.", "HSE06 single point (18 atoms, 75 k-points): 27 s on 16 vCPUs (AMD EPYC).", "HSE06+SOC single point with band energies (18 atoms, 18 k-points, bands at 2 k-points): 3.5 min on 32 vCPUs (Intel Xeon).", "Together these used 2.5 vCPU-hours."]}}